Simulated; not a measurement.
{"formula": "La2CuTi3O10", "space_group": "I-4m2", "property": "magnetic ground state among collinear orders", "method": {"name": "r²SCAN", "program": "dft", "known_error": "On insulators without a U in our tests, it told rightly whether a magnet has a net moment or is an antiferromagnet in 124 of 135, missed measured ordered moments by 0.4 μB on average, and gave an order to 9 of 22 that really have none. Its competing phases and elements may have used any of our builds. Put on one zero, their energies agreed within 0.13 meV per atom in nine of ten, but about one magnetic run in fifty ended in another state."}, "notes": ["The moments are spins alone, and a site's is that within a sphere whose radius is about 0.4 of its atom's shortest bond."], "caution": "Some of these results are doubtful; see the notes after them.", "structure": {"cell": {"a": 3.831, "c": 26.096}, "sites": [["La", "4e", 0, 0, 0.4173], ["Cu", "2c", 0, 0.5, 0.25], ["Ti", "2a", 0, 0, 0], ["Ti", "4e", 0, 0, 0.1621], ["O", "4e", 0, 0, 0.0741], ["O", "4e", 0, 0, 0.2307], ["O", "4f", 0, 0.5, 0.0007], ["O", "4f", 0, 0.5, 0.1474], ["O", "4f", 0, 0.5, 0.6443]], "relaxed_in": "r²SCAN", "starting_structure": "a calculated one from the Materials Project"}, "values": {"magnetic_order": "antiferromagnetic", "kind_of_order_is_decided_in_this_method": true, "net_moment_μB_per_formula_unit": 0.0, "site_moments_μB": {"Cu": [0.61, -0.61]}, "list_of_orders": [{"order": "the ground state's order (spins opposed in all of the Cu–Cu pairs at 3.83 Å and half at 13.42 Å)", "energy_meV_per_magnetic_atom": -0.5}, {"order": "parallel spins", "energy_meV_per_magnetic_atom": 0}, {"order": "spins opposed in none of the Cu–Cu pairs at 3.83 Å and all at 13.42 Å", "energy_meV_per_magnetic_atom": 0.0}, {"order": "spins opposed in half of the Cu–Cu pairs at 3.83 Å and half at 13.42 Å", "energy_meV_per_magnetic_atom": 0.3}]}, "ground_state": {"method": "r²SCAN", "program": "dft", "energy_above_hull_meV_per_atom": 60}, "notes_on_the_results": {"notes": ["By their coarse meshes of k-points, the list's energies can be several meV off.", "Spins are opposed in all of the Cu–Cu pairs at 3.83 Å and in none at 5.42 Å. The spins form alternating (110) layers, 2.7 Å apart. The pairs that O bridges at over 140° are Cu–O–Cu at 3.83 Å (150°), all opposed.", "This is the lowest state found from five collinear starts. The list's distances and energies, per Cu, are from rougher runs with fewer k-points, on the structure relaxed from parallel spins. With the two compared states relaxed and with the full k-points, this state lies 5.5 meV per Cu below parallel spins. The list leaves out the state without moments, which lies at +262.", "Without a U, the gap in r²SCAN of a compound with moments on an open d shell can be several times too narrow."]}}